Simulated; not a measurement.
{"formula": "Zr2Au3Al4", "space_group": "Cmce", "property": "relaxed structure and formation energy", "method": {"name": "r²SCAN", "program": "our DFT code", "known_error": "On alloys and other crystals with few anions or none in our tests, it missed measured formation enthalpies by 0.05 eV per atom and volumes by 1.5% on average. Its competing phases and elements may have used any of our builds. Put on one zero, their energies agreed within 0.13 meV per atom in nine of ten, but about one magnetic run in fifty ended in another state."}, "notes": ["A learned potential took the relaxation's first steps, and DFT finished it. No distortion of lower symmetry was looked for, except any that an order of spins or orbitals brings, so the crystal may be unstable against one.", "The values with spin–orbit coupling rest on a further run, with no atom moved. All the others leave it out. In our tests on six compounds, our DFT code and VASP differed by 0.01 eV per atom on average in the coupling's effect on the formation energy.", "The hull is built from a list of measured and predicted phases of these elements, in the same method. Most of those were relaxed by a learned potential and then loosely by DFT, which in a few left the potential's cell as it was.", "In our tests the cohesive energies of 22 transition metals missed by 0.4 eV per atom on average, and a compound carries its elements' errors in proportion.", "The states at the Fermi level are averaged over about 0.1 eV.", "A label such as Au1 counts that element's sites, in the structure's order.", "The formation energy is relative to ω-Zr (lower in r²SCAN than its usual form), fcc Au and fcc Al.", "Our list of phases has no other structure of this formula, so none was compared."], "structure": {"cell": {"a": 5.63, "b": 15.092, "c": 7.451}, "sites": [["Zr", "8f", 0, 0.0941, 0.3962], ["Au", "4a", 0, 0, 0], ["Au", "8e", 0.25, 0.2608, 0.25], ["Al", "8e", 0.25, 0.4325, 0.25], ["Al", "8f", 0, 0.1729, 0.0183]], "relaxed_in": "r²SCAN", "before_relaxation": {"source": "a calculated one from the Alexandria database", "space_group": "Cmce", "cell": {"a": 5.675, "b": 15.216, "c": 7.479}, "sites": [["Zr", "8f", 0, 0.0937, 0.3963], ["Au", "4a", 0, 0, 0], ["Au", "8e", 0.25, 0.2611, 0.25], ["Al", "8e", 0.25, 0.4328, 0.25], ["Al", "8f", 0, 0.1725, 0.0196]]}}, "values": {"formation_energy_eV_per_atom": -0.615, "energy_above_hull_meV_per_atom": 5, "cohesive_energy_eV_per_atom": 4.62, "band_gap_eV": 0.0, "states_at_fermi_level_per_eV_per_atom": 0.29, "unenhanced_sommerfeld_coefficient_mJ_per_K2_per_mol_of_atoms": 0.68, "density_g_per_cm3": 9.25, "volume_Å3_per_atom": 17.58, "magnetic_order": "none", "formation_energy_with_spin_orbit_eV_per_atom": -0.645, "band_gap_with_spin_orbit_eV": 0.0, "states_at_fermi_level_with_spin_orbit_per_eV_per_atom": 0.29, "dimensions_of_bonding": 3, "is_polar": false, "nearest_neighbours_Å": {"Au–Al": 2.55, "Zr–Al": 3.02}, "neighbours": {"Zr": "8 Al (7 at 3.02 to 3.12 and 1 at 3.63 Å), 5 Au (2 at 3.08, 2 at 3.25 and 1 at 3.28 Å) and 3 Zr (1 at 3.23 and 2 at 3.56 Å)", "Au1": "6 Al (4 at 2.55 and 2 at 2.61 Å) and 6 Zr (4 at 3.25 and 2 at 3.28 Å) [icosahedron]", "Au2": "5 Al (3 at 2.59 and 2 at 2.64 Å), 2 Au at 2.81 Å and 2 Zr at 3.08 Å", "Al1": "3 Au (2 at 2.55 and 1 at 2.59 Å), 4 Al (2 at 2.81 and 2 at 2.92 Å) and 4 Zr at 3.02 Å", "Al2": "5 Au (2 at 2.59, 1 at 2.61 and 2 at 2.64 Å), 2 Al at 2.92 Å and 4 Zr (1 at 3.06, 2 at 3.12 and 1 at 3.63 Å)"}, "lowest_mixture_of_other_formulas": [{"formula": "ZrAuAl", "space_group": "Pnma", "share_of_atoms": 0.667, "formation_energy_eV_per_atom": -0.689, "structure_is_from": "Alexandria"}, {"formula": "AuAl2", "space_group": "Fm-3m", "share_of_atoms": 0.333, "formation_energy_eV_per_atom": -0.483, "structure_is_from": "the Materials Project"}], "energy_above_that_mixture_meV_per_atom": 5}, "notes_on_the_results": {"notes": ["The relaxed crystal is itself among the listed phases, one from Alexandria.", "No lower state came from starting with parallel or opposed spins.", "Its electrons could fill whole bands, but these overlap the next by at least 1.18 eV."]}, "run_times": {"relaxation_and_ground_state": ["The learned potential PET-MAD, first guess at the structure, which DFT may not use (18 atoms): 11 s on 4 vCPUs (Intel Xeon).", "Our DFT code, r²SCAN single point, 10 runs: from 15 s (18 atoms, 36 k-points, spin-polarised) to 3.0 min (36 atoms, 72 k-points, spin-polarised, light settings) on 4 vCPUs, summing to 7.5 min.", "Our DFT code, r²SCAN single point, 2 runs (18 atoms): 8 s (120 k-points, spin-polarised, light settings) and 9 s (320 k-points) on 16 vCPUs (AMD EPYC).", "Our DFT code, r²SCAN relaxation (18 atoms, 120 k-points, 5 steps): 8 s on 16 vCPUs (AMD EPYC 9R45).", "Our DFT code, r²SCAN single point with band energies (18 atoms, 160 k-points, bands at 152 k-points): 47 s on 4 vCPUs (Intel Xeon 6975P-C).", "Our DFT code, r²SCAN single point with density of states (18 atoms, 72 k-points, 576-point k-mesh for the density of states): 43 s on 4 vCPUs (Intel Xeon 6975P-C).", "Our DFT code, r²SCAN+SOC single point with density of states (18 atoms, 72 k-points, 576-point k-mesh for the density of states): 48 s on 16 vCPUs (Intel Xeon).", "Together these used 56 vCPU-minutes."]}}